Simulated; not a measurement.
{"formula": "Ni6Ge2P", "space_group": "P-62m", "property": "orbital make-up of the electronic states", "method": {"name": "r²SCAN, with Löwdin's projections of the states", "program": "our DFT code", "known_error": "In our tests on 61 crystals, our DFT code and VASP agreed within 0.05 eV on a centre and 1 point on a share nine times in ten, but another choice of orbitals often changes a share by 10 to 60% of itself, and typically moves a centre by 0.1 eV, or by 0.3 for an early metal's d and 0.7 for a metal's p."}, "notes": ["Our DFT code projects the states on free atoms' orbitals, made orthogonal by Löwdin's method, and our own script averages over energy, so counts and shares are approximate.", "A shell's centre is the mean energy of the middle 80% of its filled states, over all its element's atoms, and its marks are the means around their 10% and 90% points. Its count includes its share of the bonds, so a formally empty shell has one too.", "Energies are from the Fermi level, and states are counted down to −12 eV, or −17 for Ge 4s, Ge 4p and P 3p. A shell may have gaps between its marks, so its centre is a mean and needn't be a level. Weight in a distant band can pull a mark far out, and the centre too.", "Densities of states are of both spins, and are converged to about 5%, except beside narrow peaks and in dips. Those at the Fermi level are averaged over about 0.1 eV, so beside a steep edge they take in its tail.", "The rest of the states lies in shells that aren't named, such as most elements' outer s, or in no orbital, as between the atoms. Most metals' empty p shells aren't projected on, so their neighbours' counts and shares take in part of that weight."], "values": {"filled_shells": {"Ni 3d": {"electrons_per_atom": 8.9, "centre_eV": -2.57, "lower_mark_eV": -4.6, "upper_mark_eV": -1.3}, "Ge 4s": {"electrons_per_atom": 1.5, "centre_eV": -10.23, "lower_mark_eV": -11.9, "upper_mark_eV": -5.3}, "Ge 4p": {"electrons_per_atom": 3.2, "centre_eV": -4.8, "lower_mark_eV": -7.8, "upper_mark_eV": -1.9}, "P 3p": {"electrons_per_atom": 3.8, "centre_eV": -6.48, "lower_mark_eV": -8.1, "upper_mark_eV": -3.0}}, "states_at_the_fermi_level_per_eV_per_atom": 0.21, "mean_states_per_eV_per_atom_in_ranges_from_the_fermi_level": {"−1.5 to 0 eV": 0.71, "−0.3 to 0 eV": 0.18, "0 to 0.3 eV": 0.33, "0 to 1.5 eV": 0.44}, "shares_at_the_fermi_level_percent": {"Ni 3d": 65, "Ge 4p": 17, "P 3p": 7, "Ge 4s": 4, "the rest": 6}, "states_at_the_fermi_level_per_eV_per_atom_of_its_element": {"Ni 3d": 0.21, "Ge 4s": 0.04, "Ge 4p": 0.17, "P 3p": 0.14}}, "structure": {"cell": {"a": 6.088, "c": 3.214}, "sites": [["Ni", "3f", 0.2506, 0, 0], ["Ni", "3g", 0.6148, 0, 0.5], ["Ge", "2c", "1/3", "2/3", 0], ["P", "1b", 0, 0, 0.5]], "relaxed_in": "r²SCAN", "starting_structure": "a calculated one from the Materials Project"}, "ground_state": {"method": "r²SCAN", "program": "our DFT code", "energy_above_hull_meV_per_atom": 0, "magnetic_order": "none"}, "notes_on_the_results": {"notes": ["Within 1.5 eV of the Fermi level the density of states, per eV and atom and averaged over about 0.1 eV, is highest (2.24) at −1.35 eV. It stays above half of that from −2.23 to −1.12 eV, which reaches beyond those 1.5 eV. Within 1.5 eV of the Fermi level it is lowest (0.13) at −0.40 eV."]}, "run_times": {"this_property": ["Our DFT code, r²SCAN single point with density of states (9 atoms, 539 k-points, 3,380-point k-mesh for the density of states): 89 s on 4 vCPUs (AMD EPYC)."]}}